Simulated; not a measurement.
{"formula": "C19H16O2", "space_group": "P-1", "property": "relaxed structure and formation energy", "method": {"name": "r²SCAN+rVV10", "program": "dft", "known_error": "On molecular and organic crystals with hydrogen in our tests, none with a Hubbard U, it put 14 formation energies 0.1 eV per atom below their measured enthalpies, and made volumes 5% too small, on average. Its competing phases and elements may have used any of our builds. Put on one zero, their energies agreed within 0.13 meV per atom in nine of ten, but about one magnetic run in fifty ended in another state."}, "notes": ["The hull is built from a list of measured and predicted phases of these elements, in the same method. Most of those were relaxed by a learned potential and then loosely by DFT, which in a few left the potential's cell as it was.", "The formation energy leaves out zero-point energy, which matters with so much hydrogen.", "The cohesive energy is relative to free atoms, and not to free molecules.", "An organic compound can lie far above the hull and still keep, since its bonds change only over high barriers.", "The groups are judged by their atoms' distances, and leave out bonds to metals.", "A label such as C1 counts that element's sites, in the structure's order.", "The formation energy is relative to graphite, H₂ molecules and O₂ molecules.", "Our list of phases has no other structure of this formula, so none was compared.", "In a crystal of molecules, the gap in r²SCAN+rVV10 was typically 35 to 45% narrower than by G₀W₀ in our tests."], "structure": {"cell": {"a": 8.571, "b": 8.842, "c": 10.808, "alpha": 110.94, "beta": 100.54, "gamma": 108.73}, "sites": [["C", "2i", 0.0583, 0.2301, 0.3398], ["C", "2i", 0.0533, 0.0547, 0.8645], ["C", "2i", 0.0868, 0.1018, 0.2376], ["C", "2i", 0.1131, 0.8012, 0.6627], ["C", "2i", 0.1566, 0.3525, 0.6755], ["C", "2i", 0.2049, 0.3939, 0.4515], ["C", "2i", 0.2235, 0.0848, 0.8667], ["C", "2i", 0.2188, 0.553, 0.0956], ["C", "2i", 0.2256, 0.4897, 0.1958], ["C", "2i", 0.2531, 0.9568, 0.7659], ["C", "2i", 0.2709, 0.4231, 0.5977], ["C", "2i", 0.2714, 0.8028, 0.0247], ["C", "2i", 0.2707, 0.735, 0.1335], ["C", "2i", 0.2858, 0.2819, 0.6427], ["C", "2i", 0.284, 0.6076, 0.339], ["C", "2i", 0.2958, 0.5463, 0.4467], ["C", "2i", 0.3262, 0.8512, 0.2764], ["C", "2i", 0.333, 0.7894, 0.3777], ["C", "2i", 0.4095, 0.6067, 0.6738], ["H", "2i", 0.0193, 0.2705, 0.6144], ["H", "2i", 0.0281, 0.1519, 0.9432], ["H", "2i", 0.135, 0.7006, 0.5839], ["H", "2i", 0.1451, 0.7307, 0.9396], ["H", "2i", 0.1859, 0.4483, 0.7823], ["H", "2i", 0.2192, 0.1273, 0.2374], ["H", "2i", 0.1745, 0.459, -0.0146], ["H", "2i", 0.192, 0.3495, 0.164], ["H", "2i", 0.2394, 0.1497, 0.5571], ["H", "2i", 0.3021, 0.9449, 0.0697], ["H", "2i", 0.3325, 0.2057, 0.9482], ["H", "2i", 0.3853, 0.9772, 0.7681], ["H", "2i", 0.3664, 0.9929, 0.3094], ["H", "2i", 0.3686, 0.7834, 0.9753], ["H", "2i", 0.3765, 0.8823, 0.4879], ["H", "2i", 0.4048, 0.3256, 0.7268], ["O", "2i", 0.4203, 0.6763, 0.579], ["O", "2i", 0.5035, 0.6929, 0.7951]], "relaxed_in": "r²SCAN+rVV10", "before_relaxation": {"source": "a measured one from the Crystallography Open Database", "space_group": "P-1", "cell": {"a": 9.005, "b": 9.267, "c": 10.833, "alpha": 110.97, "beta": 96.11, "gamma": 113.91}, "sites": [["C", "2i", 0.0548, 0.2291, 0.3388], ["C", "2i", 0.0618, 0.0543, 0.8529], ["C", "2i", 0.0761, 0.0956, 0.2479], ["C", "2i", 0.107, 0.7938, 0.6738], ["C", "2i", 0.1524, 0.3346, 0.6673], ["C", "2i", 0.2006, 0.3913, 0.4486], ["C", "2i", 0.2221, 0.0749, 0.8639], ["C", "2i", 0.2273, 0.561, 0.1056], ["C", "2i", 0.2319, 0.4982, 0.202], ["C", "2i", 0.244, 0.9444, 0.7746], ["C", "2i", 0.2655, 0.414, 0.5885], ["C", "2i", 0.2722, 0.8034, 0.0352], ["C", "2i", 0.2733, 0.7358, 0.1418], ["C", "2i", 0.2747, 0.274, 0.6254], ["C", "2i", 0.2825, 0.6083, 0.3413], ["C", "2i", 0.29, 0.5444, 0.4453], ["C", "2i", 0.3229, 0.8444, 0.2808], ["C", "2i", 0.3282, 0.7835, 0.3793], ["C", "2i", 0.4021, 0.5971, 0.6637], ["H", "2i", 0.0327, 0.2549, 0.6183], ["H", "2i", 0.0454, 0.1428, 0.9144], ["H", "2i", 0.1246, 0.7058, 0.613], ["H", "2i", 0.1621, 0.7349, 0.968], ["H", "2i", 0.1768, 0.4079, 0.7647], ["H", "2i", 0.1845, 0.107, 0.2547], ["H", "2i", 0.1919, 0.4834, 0.0124], ["H", "2i", 0.2005, 0.3799, 0.1731], ["H", "2i", 0.2299, 0.1569, 0.5509], ["H", "2i", 0.2975, 0.9243, 0.0792], ["H", "2i", 0.315, 0.1771, 0.9317], ["H", "2i", 0.3528, 0.9568, 0.7816], ["H", "2i", 0.3539, 0.9626, 0.3094], ["H", "2i", 0.3564, 0.7943, 0.99], ["H", "2i", 0.363, 0.8611, 0.4725], ["H", "2i", 0.3739, 0.3099, 0.6973], ["O", "2i", 0.4139, 0.6727, 0.5742], ["O", "2i", 0.4938, 0.6802, 0.7803]]}}, "values": {"formation_energy_eV_per_atom": -0.085, "energy_above_hull_meV_per_atom": 193, "cohesive_energy_eV_per_atom": 5.21, "band_gap_eV": 3.16, "gap_is_direct": false, "least_direct_gap_eV": 3.21, "density_g_per_cm3": 1.35, "volume_Å3_per_atom": 9.22, "magnetic_order": "none", "covalent_groups_of_non_metals_per_formula_unit": {"C19H16O2": 1}, "dimensions_of_bonding": 0, "is_polar": false, "nearest_neighbours_Å": {"C–H": 1.08, "C–O": 1.21, "C–C": 1.35}, "neighbours": {"C1, C6, C13 and C15": "3 C at 1.35 to 1.50 Å", "C2, C3, C4, C7, C8, C9, C10, C17 and C18": "1 H at 1.08 to 1.09 Å and 2 C at 1.39 to 1.40 Å (C–C–C 120 to 122°)", "C5 and C14": "2 H at 1.08 Å (116° apart) and 2 C at 1.47 to 1.53 Å (C–C–C 61°)", "C11": "4 C (2 at 1.47 and 2 at 1.53 Å)", "C12": "3 H at 1.09 Å and 1 C at 1.50 Å", "C16": "2 C at 1.35 and 1.45 Å and 1 O at 1.41 Å", "C19": "2 O at 1.21 and 1.37 Å and 1 C at 1.47 Å", "H1, H2, H3, H4, H5, H6, H7, H8, H9, H10, H11, H12, H13, H14, H15 and H16": "1 C at 1.08 to 1.09 Å", "O1": "2 C at 1.37 and 1.41 Å (109° apart)", "O2": "1 C at 1.21 Å"}, "lowest_mixture_of_other_formulas": [{"formula": "C", "share_of_atoms": 0.432}, {"formula": "CH4", "space_group": "I-43m", "share_of_atoms": 0.405, "formation_energy_eV_per_atom": -0.258, "structure_is_from": "the Materials Project"}, {"formula": "H2O", "space_group": "R-3", "share_of_atoms": 0.162, "formation_energy_eV_per_atom": -1.067, "structure_is_from": "the Materials Project"}], "energy_above_that_mixture_meV_per_atom": 193}, "measured": ["Measured at an unlisted temperature: a = 9.005 Å, b = 9.267 Å, c = 10.833 Å, α = 110.97°, β = 96.11° and γ = 113.91° (Miao et al., Organic letters, 2012; COD 1507715). The relaxed volume is 7.5% smaller. In the measured cell, the relaxed fractional coordinates put every atom but H within 0.18 Å of its measured place, and every H within 0.40 Å. A measured place of H is often rough, above all where it was found with X-rays, which hardly see H and put it too near the atom that it is bonded to."], "notes_on_the_results": {"notes": ["DFT reaches this structure both by itself and after a learned potential has taken the relaxation's first steps. No distortion of lower symmetry was looked for, except any that an order of spins or orbitals brings, so the crystal may be unstable against one.", "Its volume ends 7% smaller than in the measured structure from which it began. The calculation leaves out thermal and zero-point expansion.", "The strongest bonds, judged by their lengths, form separate C₁₉H₁₆O₂ groups, and the shortest contact between those is H–H at 2.19 Å. Between atoms other than H it is C–O at 3.23 Å.", "No moments survive from a start with parallel spins.", "The band gap is indirect, from the zone-boundary point k = (0, 0.5, −0.5) to a point near k = (0.34, −0.63, 0.03). The least direct gap lies at a point near k = (0.19, −0.6, 0.23). Here k is in the reciprocal axes of the conventional cell."]}, "run_times": {"relaxation_and_ground_state": ["The learned potential PET-MAD, first guess at the structure, which DFT may not use (74 atoms): 55 s on 4 vCPUs (Intel Xeon).", "r²SCAN+rVV10 single point, 2 runs (74 atoms, spin-polarised): 17 s (12 k-points) and 36 s (18 k-points) on 16 vCPUs (Intel Xeon).", "r²SCAN+rVV10 relaxation, 5 runs (74 atoms): from 13 s (12 k-points, 2 steps) to 53 s (12 k-points, 14 steps) on 16 vCPUs, summing to 2.0 min.", "r²SCAN+rVV10 single point with band energies, 3 runs (74 atoms, 18 k-points): from 13 s (bands at 61 k-points) to 37 s (bands at 70 k-points) on 16 vCPUs, summing to 74 s.", "Together these used 70 vCPU-minutes."]}}